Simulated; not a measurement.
{"series": "A free film of a compound in the phase polar orthorhombic (Pca2₁) with (100) faces, 6 layers of cations thick, at its crystal's own lattice, with 2 × (O added as a peroxide) on each face of the cell", "what_changes": "the compound", "about": "These values are gathered from the members' own records, and the series may have further members that aren't given here. A pair of members is compared in the methods that have both. The methods disagree on it if two put it in opposite orders, each by more than any stated margin, and it's otherwise too close to tell if one is within that margin. Signs are counted likewise. A percentage is null where the mean size is within the margin. Agreement between methods doesn't show that they're right.", "quantities": [{"quantity": "the mean surface energy of its two faces, against free O2 at 0 K, in J/m²", "methods_and_checks": ["Single points, in VASP unless another code is named, on r²SCAN+rVV10 structures that the learned potential PET-MAD searched, at 0 K with static nuclei. One-shot HSE06 is HSE06's energy and levels on r²SCAN+rVV10's orbitals, without self-consistency. It hasn't been checked against measurements. A search with twice the effort, from another seed, found a lower form, by over 0.02 J/m², in 3 of 34 films with an ending or moved ions that keep their phase. The largest gain was 0.09 J/m², or 8% of their mean surface energy. The records give the forms so found, but a film with no such start may have missed as much."], "members": [{"member": "HfO2", "note": "The bare film that its change counts from is only metastable, 0.06 J/m² over one that has left the phase, in r²SCAN+rVV10.", "r²SCAN+rVV10": 2.375, "r²SCAN": 2.233, "PBEsol": 1.955, "LDA": 1.845, "one-shot HSE06": 2.239, "HSE06": 2.227}, {"member": "ZrO2", "note": "The bare film that its change counts from is only metastable, 0.03 J/m² over one that has left the phase, in r²SCAN+rVV10.", "r²SCAN+rVV10": 2.142, "r²SCAN": 2.012, "PBEsol": 1.724, "LDA": 1.63, "one-shot HSE06": 2.021, "HSE06": 2.006}, {"member": "Hf0.5Zr0.5O2", "note": "The bare film that its change counts from is only metastable, 0.04 J/m² over one that has left the phase, in r²SCAN+rVV10.", "r²SCAN+rVV10": 2.256, "r²SCAN": 2.12, "PBEsol": 1.838, "LDA": 1.735, "one-shot HSE06": 2.128, "HSE06": 2.115}], "agreement": {"margin": 0.02, "all methods": {"on_each_member's_sign": {"agree": 3, "disagree": 0}, "on_each_pair's_order": {"agree": 3, "disagree": 0}}, "r²SCAN against r²SCAN+rVV10": {"on_each_member's_sign": {"agree": 3, "disagree": 0}, "on_each_pair's_order": {"agree": 3, "disagree": 0}, "mean_difference": -0.136, "mean_absolute_difference_as_percent_of_the_mean_size": 6.0, "mean_absolute_difference_in_changes_between_members_as_percent_of_their_mean_size": 5.2}, "PBEsol against r²SCAN+rVV10": {"on_each_member's_sign": {"agree": 3, "disagree": 0}, "on_each_pair's_order": {"agree": 3, "disagree": 0}, "mean_difference": -0.419, "mean_absolute_difference_as_percent_of_the_mean_size": 18.5, "mean_absolute_difference_in_changes_between_members_as_percent_of_their_mean_size": 0.9}, "LDA against r²SCAN+rVV10": {"on_each_member's_sign": {"agree": 3, "disagree": 0}, "on_each_pair's_order": {"agree": 3, "disagree": 0}, "mean_difference": -0.521, "mean_absolute_difference_as_percent_of_the_mean_size": 23.1, "mean_absolute_difference_in_changes_between_members_as_percent_of_their_mean_size": 7.7}, "one-shot HSE06 against r²SCAN+rVV10": {"on_each_member's_sign": {"agree": 3, "disagree": 0}, "on_each_pair's_order": {"agree": 3, "disagree": 0}, "mean_difference": -0.128, "mean_absolute_difference_as_percent_of_the_mean_size": 5.7, "mean_absolute_difference_in_changes_between_members_as_percent_of_their_mean_size": 6.4}, "HSE06 against r²SCAN+rVV10": {"on_each_member's_sign": {"agree": 3, "disagree": 0}, "on_each_pair's_order": {"agree": 3, "disagree": 0}, "mean_difference": -0.142, "mean_absolute_difference_as_percent_of_the_mean_size": 6.3, "mean_absolute_difference_in_changes_between_members_as_percent_of_their_mean_size": 5.2}}}, {"quantity": "the film's energy over the compound's usual crystal, against free O2 at 0 K, in meV per cation", "methods_and_checks": ["Single points, in VASP unless another code is named, on r²SCAN+rVV10 structures that the learned potential PET-MAD searched, at 0 K with static nuclei. One-shot HSE06 is HSE06's energy and levels on r²SCAN+rVV10's orbitals, without self-consistency. It hasn't been checked against measurements. A search with twice the effort, from another seed, found a lower form, by over 0.02 J/m², in 3 of 34 films with an ending or moved ions that keep their phase. The largest gain was 0.09 J/m², or 8% of their mean surface energy. The records give the forms so found, but a film with no such start may have missed as much."], "members": [{"member": "HfO2", "note": "The bare film that its change counts from is only metastable, 0.06 J/m² over one that has left the phase, in r²SCAN+rVV10.", "r²SCAN+rVV10": 669.0, "r²SCAN": 648.5, "PBEsol": 573.8, "LDA": 533.4, "one-shot HSE06": 660.3, "HSE06": 657.8}, {"member": "ZrO2", "note": "The bare film that its change counts from is only metastable, 0.03 J/m² over one that has left the phase, in r²SCAN+rVV10.", "r²SCAN+rVV10": 608.3, "r²SCAN": 588.7, "PBEsol": 513.8, "LDA": 476.4, "one-shot HSE06": 603.6, "HSE06": 599.8}, {"member": "Hf0.5Zr0.5O2", "note": "The bare film that its change counts from is only metastable, 0.04 J/m² over one that has left the phase, in r²SCAN+rVV10.", "r²SCAN+rVV10": 637.2, "r²SCAN": 617.1, "PBEsol": 542.8, "LDA": 503.7, "one-shot HSE06": 630.8, "HSE06": 627.5}], "agreement": {"margin": 3.0, "all methods": {"on_each_member's_sign": {"agree": 3, "disagree": 0}, "on_each_pair's_order": {"agree": 3, "disagree": 0}}, "r²SCAN against r²SCAN+rVV10": {"on_each_member's_sign": {"agree": 3, "disagree": 0}, "on_each_pair's_order": {"agree": 3, "disagree": 0}, "mean_difference": -20.1, "mean_absolute_difference_as_percent_of_the_mean_size": 3.1, "mean_absolute_difference_in_changes_between_members_as_percent_of_their_mean_size": 1.5}, "PBEsol against r²SCAN+rVV10": {"on_each_member's_sign": {"agree": 3, "disagree": 0}, "on_each_pair's_order": {"agree": 3, "disagree": 0}, "mean_difference": -94.7, "mean_absolute_difference_as_percent_of_the_mean_size": 14.8, "mean_absolute_difference_in_changes_between_members_as_percent_of_their_mean_size": 1.3}, "LDA against r²SCAN+rVV10": {"on_each_member's_sign": {"agree": 3, "disagree": 0}, "on_each_pair's_order": {"agree": 3, "disagree": 0}, "mean_difference": -134.0, "mean_absolute_difference_as_percent_of_the_mean_size": 20.9, "mean_absolute_difference_in_changes_between_members_as_percent_of_their_mean_size": 6.1}, "one-shot HSE06 against r²SCAN+rVV10": {"on_each_member's_sign": {"agree": 3, "disagree": 0}, "on_each_pair's_order": {"agree": 3, "disagree": 0}, "mean_difference": -6.6, "mean_absolute_difference_as_percent_of_the_mean_size": 1.0, "mean_absolute_difference_in_changes_between_members_as_percent_of_their_mean_size": 6.6}, "HSE06 against r²SCAN+rVV10": {"on_each_member's_sign": {"agree": 3, "disagree": 0}, "on_each_pair's_order": {"agree": 3, "disagree": 0}, "mean_difference": -9.8, "mean_absolute_difference_as_percent_of_the_mean_size": 1.5, "mean_absolute_difference_in_changes_between_members_as_percent_of_their_mean_size": 4.4}}}, {"quantity": "the film's gap, in eV", "methods_and_checks": ["Single points, in VASP unless another code is named, on r²SCAN+rVV10 structures that the learned potential PET-MAD searched, at 0 K with static nuclei. One-shot HSE06 is HSE06's energy and levels on r²SCAN+rVV10's orbitals, without self-consistency. The crystals' ionisation energies in HSE06, one-shot or self-consistent, against 9 from photoemission on oxides and GaN: 7% off on average (our mark is 10%), and 3 are too large in size; the changes between them are 71% off (mark 50%), and 24 of 27 go the right way. This missed our marks. A search with twice the effort, from another seed, found a lower form, by over 0.02 J/m², in 3 of 34 films with an ending or moved ions that keep their phase. The largest gain was 0.09 J/m², or 8% of their mean surface energy. The records give the forms so found, but a film with no such start may have missed as much. One-shot gaps are wider than self-consistent ones by 10% in TiO2, 32% in CeO2, and within 5% of them in our other compounds that had both."], "members": [{"member": "HfO2", "note": "The bare film that its change counts from is only metastable, 0.06 J/m² over one that has left the phase, in r²SCAN+rVV10.", "r²SCAN+rVV10": 3.81, "one-shot HSE06": 5.21, "HSE06": 5.04}, {"member": "ZrO2", "note": "The bare film that its change counts from is only metastable, 0.03 J/m² over one that has left the phase, in r²SCAN+rVV10.", "r²SCAN+rVV10": 3.37, "one-shot HSE06": 4.71, "HSE06": 4.54}, {"member": "Hf0.5Zr0.5O2", "note": "The bare film that its change counts from is only metastable, 0.04 J/m² over one that has left the phase, in r²SCAN+rVV10.", "r²SCAN+rVV10": 3.28, "one-shot HSE06": 4.64, "HSE06": 4.47}], "agreement": {"margin": 0.05, "all methods": {"on_each_member's_sign": {"agree": 3, "disagree": 0}, "on_each_pair's_order": {"agree": 3, "disagree": 0}}, "one-shot HSE06 against r²SCAN+rVV10": {"on_each_member's_sign": {"agree": 3, "disagree": 0}, "on_each_pair's_order": {"agree": 3, "disagree": 0}, "mean_difference": 1.37, "mean_absolute_difference_as_percent_of_the_mean_size": 39.2, "mean_absolute_difference_in_changes_between_members_as_percent_of_their_mean_size": 11.3}, "HSE06 against r²SCAN+rVV10": {"on_each_member's_sign": {"agree": 3, "disagree": 0}, "on_each_pair's_order": {"agree": 3, "disagree": 0}, "mean_difference": 1.2, "mean_absolute_difference_as_percent_of_the_mean_size": 34.3, "mean_absolute_difference_in_changes_between_members_as_percent_of_their_mean_size": 11.3}}}, {"quantity": "the crystal's ionisation energy through the film's faces, as their mean, in eV", "methods_and_checks": ["Single points, in VASP unless another code is named, on r²SCAN+rVV10 structures that the learned potential PET-MAD searched, at 0 K with static nuclei. One-shot HSE06 is HSE06's energy and levels on r²SCAN+rVV10's orbitals, without self-consistency. The crystals' ionisation energies in HSE06, one-shot or self-consistent, against 9 from photoemission on oxides and GaN: 7% off on average (our mark is 10%), and 3 are too large in size; the changes between them are 71% off (mark 50%), and 24 of 27 go the right way. This missed our marks. A search with twice the effort, from another seed, found a lower form, by over 0.02 J/m², in 3 of 34 films with an ending or moved ions that keep their phase. The largest gain was 0.09 J/m², or 8% of their mean surface energy. The records give the forms so found, but a film with no such start may have missed as much. One-shot gaps are wider than self-consistent ones by 10% in TiO2, 32% in CeO2, and within 5% of them in our other compounds that had both."], "members": [{"member": "HfO2", "note": "The bare film that its change counts from is only metastable, 0.06 J/m² over one that has left the phase, in r²SCAN+rVV10.", "r²SCAN+rVV10": 9.13, "one-shot HSE06": 9.89, "HSE06": 10.0}, {"member": "ZrO2", "note": "The bare film that its change counts from is only metastable, 0.03 J/m² over one that has left the phase, in r²SCAN+rVV10.", "r²SCAN+rVV10": 9.0, "one-shot HSE06": 9.75, "HSE06": 9.88}, {"member": "Hf0.5Zr0.5O2", "note": "The bare film that its change counts from is only metastable, 0.04 J/m² over one that has left the phase, in r²SCAN+rVV10.", "r²SCAN+rVV10": 9.05, "one-shot HSE06": 9.8, "HSE06": 9.92}], "agreement": {"margin": 0.05, "all methods": {"on_each_member's_sign": {"agree": 3, "disagree": 0}, "on_each_pair's_order": {"agree": 2, "disagree": 0, "too_close_to_tell": 1}}, "one-shot HSE06 against r²SCAN+rVV10": {"on_each_member's_sign": {"agree": 3, "disagree": 0}, "on_each_pair's_order": {"agree": 2, "disagree": 0, "too_close_to_tell": 1}, "mean_difference": 0.753, "mean_absolute_difference_as_percent_of_the_mean_size": 8.3, "mean_absolute_difference_in_changes_between_members_as_percent_of_their_mean_size": 7.7}, "HSE06 against r²SCAN+rVV10": {"on_each_member's_sign": {"agree": 3, "disagree": 0}, "on_each_pair's_order": {"agree": 2, "disagree": 0, "too_close_to_tell": 1}, "mean_difference": 0.873, "mean_absolute_difference_as_percent_of_the_mean_size": 9.6, "mean_absolute_difference_in_changes_between_members_as_percent_of_their_mean_size": 7.7}}}, {"quantity": "the energy of the change from the bare film, against free O2 at 0 K, in eV for each (O added as a peroxide)", "methods_and_checks": ["Single points, in VASP unless another code is named, on r²SCAN+rVV10 structures that the learned potential PET-MAD searched, at 0 K with static nuclei. One-shot HSE06 is HSE06's energy and levels on r²SCAN+rVV10's orbitals, without self-consistency. It hasn't been checked against measurements. A search with twice the effort, from another seed, found a lower form, by over 0.02 J/m², in 3 of 34 films with an ending or moved ions that keep their phase. The largest gain was 0.09 J/m², or 8% of their mean surface energy. The records give the forms so found, but a film with no such start may have missed as much."], "members": [{"member": "HfO2", "note": "The bare film that its change counts from is only metastable, 0.06 J/m² over one that has left the phase, in r²SCAN+rVV10.", "r²SCAN+rVV10": 0.306, "r²SCAN": 0.419, "PBEsol": 0.254, "LDA": -0.053, "one-shot HSE06": 0.558, "HSE06": 0.554}, {"member": "ZrO2", "note": "The bare film that its change counts from is only metastable, 0.03 J/m² over one that has left the phase, in r²SCAN+rVV10.", "r²SCAN+rVV10": 0.302, "r²SCAN": 0.407, "PBEsol": 0.215, "LDA": -0.086, "one-shot HSE06": 0.521, "HSE06": 0.508}, {"member": "Hf0.5Zr0.5O2", "note": "The bare film that its change counts from is only metastable, 0.04 J/m² over one that has left the phase, in r²SCAN+rVV10.", "r²SCAN+rVV10": 0.304, "r²SCAN": 0.413, "PBEsol": 0.234, "LDA": -0.069, "one-shot HSE06": 0.539, "HSE06": 0.53}], "agreement": {"margin": 0.03, "all methods": {"on_each_member's_sign": {"agree": 0, "disagree": 3}, "on_each_pair's_order": {"agree": 0, "disagree": 0, "too_close_to_tell": 3}}, "r²SCAN against r²SCAN+rVV10": {"on_each_member's_sign": {"agree": 3, "disagree": 0}, "on_each_pair's_order": {"agree": 0, "disagree": 0, "too_close_to_tell": 3}, "mean_difference": 0.109, "mean_absolute_difference_as_percent_of_the_mean_size": 35.9, "mean_absolute_difference_in_changes_between_members_as_percent_of_their_mean_size": null}, "PBEsol against r²SCAN+rVV10": {"on_each_member's_sign": {"agree": 3, "disagree": 0}, "on_each_pair's_order": {"agree": 0, "disagree": 0, "too_close_to_tell": 3}, "mean_difference": -0.0697, "mean_absolute_difference_as_percent_of_the_mean_size": 22.9, "mean_absolute_difference_in_changes_between_members_as_percent_of_their_mean_size": null}, "LDA against r²SCAN+rVV10": {"on_each_member's_sign": {"agree": 0, "disagree": 3}, "on_each_pair's_order": {"agree": 0, "disagree": 0, "too_close_to_tell": 3}, "mean_difference": -0.373, "mean_absolute_difference_as_percent_of_the_mean_size": 122.8, "mean_absolute_difference_in_changes_between_members_as_percent_of_their_mean_size": null}, "one-shot HSE06 against r²SCAN+rVV10": {"on_each_member's_sign": {"agree": 3, "disagree": 0}, "on_each_pair's_order": {"agree": 0, "disagree": 0, "too_close_to_tell": 3}, "mean_difference": 0.235, "mean_absolute_difference_as_percent_of_the_mean_size": 77.4, "mean_absolute_difference_in_changes_between_members_as_percent_of_their_mean_size": null}, "HSE06 against r²SCAN+rVV10": {"on_each_member's_sign": {"agree": 3, "disagree": 0}, "on_each_pair's_order": {"agree": 0, "disagree": 0, "too_close_to_tell": 3}, "mean_difference": 0.227, "mean_absolute_difference_as_percent_of_the_mean_size": 74.6, "mean_absolute_difference_in_changes_between_members_as_percent_of_their_mean_size": null}}}, {"quantity": "the mean surface stress, in N/m", "methods_and_checks": ["Single points, in VASP unless another code is named, on r²SCAN+rVV10 structures that the learned potential PET-MAD searched, at 0 K with static nuclei. One-shot HSE06 is HSE06's energy and levels on r²SCAN+rVV10's orbitals, without self-consistency. It hasn't been checked against measurements. A search with twice the effort, from another seed, found a lower form, by over 0.02 J/m², in 3 of 34 films with an ending or moved ions that keep their phase. The largest gain was 0.09 J/m², or 8% of their mean surface energy. The records give the forms so found, but a film with no such start may have missed as much."], "members": [{"member": "HfO2", "note": "The bare film that its change counts from is only metastable, 0.06 J/m² over one that has left the phase, in r²SCAN+rVV10.", "r²SCAN+rVV10": -1.58}, {"member": "ZrO2", "note": "The bare film that its change counts from is only metastable, 0.03 J/m² over one that has left the phase, in r²SCAN+rVV10.", "r²SCAN+rVV10": -1.48}, {"member": "Hf0.5Zr0.5O2", "note": "The bare film that its change counts from is only metastable, 0.04 J/m² over one that has left the phase, in r²SCAN+rVV10.", "r²SCAN+rVV10": -1.53}]}, {"quantity": "the polar shift in the film's middle, as a percentage of the crystal's", "methods_and_checks": ["Single points, in VASP unless another code is named, on r²SCAN+rVV10 structures that the learned potential PET-MAD searched, at 0 K with static nuclei. One-shot HSE06 is HSE06's energy and levels on r²SCAN+rVV10's orbitals, without self-consistency. It hasn't been checked against measurements. A search with twice the effort, from another seed, found a lower form, by over 0.02 J/m², in 3 of 34 films with an ending or moved ions that keep their phase. The largest gain was 0.09 J/m², or 8% of their mean surface energy. The records give the forms so found, but a film with no such start may have missed as much."], "members": [{"member": "HfO2", "note": "The bare film that its change counts from is only metastable, 0.06 J/m² over one that has left the phase, in r²SCAN+rVV10.", "r²SCAN+rVV10": 91.0}, {"member": "ZrO2", "note": "The bare film that its change counts from is only metastable, 0.03 J/m² over one that has left the phase, in r²SCAN+rVV10.", "r²SCAN+rVV10": 86.0}, {"member": "Hf0.5Zr0.5O2", "note": "The bare film that its change counts from is only metastable, 0.04 J/m² over one that has left the phase, in r²SCAN+rVV10.", "r²SCAN+rVV10": 89.0}]}]}